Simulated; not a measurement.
{"formula": "Sr8Sb5Br", "space_group": "I-4", "property": "spin–orbit splittings at the band edges", "method": {"name": "r²SCAN with spin–orbit coupling", "program": "dft", "known_error": "In our tests on 11 semiconductors with no atom heavier than tellurium, r²SCAN's split-off energies were typically 5% under the measured ones (in Carrier and Wei, arXiv:cond-mat/0403409), while its gaps are usually too narrow, and its spin splittings have had only one test against measurement (Sakano et al., arXiv:1205.3005)."}, "notes": ["The bands, and so the gap, were made self-consistent with spin–orbit coupling, with no atom moved.", "The remaining notes are on the crystal's structure and ground state.", "The gap in r²SCAN+rVV10 is typically 20 to 30% too narrow, by our tests.", "With spin–orbit coupling a gap in r²SCAN+rVV10 is usually too narrow, so it needn't be nearer the real one than the gap without."], "structure": {"cell": {"a": 9.913, "c": 9.979}, "sites": [["Sr", "8g", 0.0715, 0.1727, 0.3003], ["Sr", "8g", 0.0758, 0.3158, 0.9323], ["Sb", "2a", 0, 0, 0], ["Sb", "8g", 0.1309, 0.2495, 0.6173], ["Br", "2c", 0, 0.5, 0.25]], "relaxed_in": "r²SCAN+rVV10", "starting_structure": "a calculated one from the Alexandria database"}, "values": {"r²SCAN_gap_without_the_coupling_eV": 1.42, "r²SCAN_gap_with_the_coupling_eV": 1.27, "valence_top_at": "Γ", "conduction_bottom_at": "Γ", "valence_split_off_energy_eV": 0.48, "valence_spin_splitting_meV": 0, "valence_spin_splitting_coefficient_α_eV_Å": "under 0.05", "conduction_spin_splitting_meV": 0, "conduction_spin_splitting_coefficient_α_eV_Å": "under 0.05"}, "ground_state": {"method": "r²SCAN+rVV10", "program": "dft", "energy_above_hull_meV_per_atom": 7, "magnetic_order": "none"}, "notes_on_the_results": {"notes": ["Without the coupling, the valence edge at Γ has three levels within 225 meV. With it, the second pair of levels there lies 120 meV lower than the first, and the third 577 meV lower. That fits one threefold level which the crystal field has split, with a split-off energy of 477 meV, though the levels' orbitals weren't examined.", "Without the coupling, the conduction edge isn't a threefold level that lies clear of the other bands, so it gets no split-off energy.", "Spins at the valence edge: the band's two branches lie within 1 meV of each other. Near Γ they have no splitting that is linear in k, or one with a coefficient under 0.05 eV Å. The fit gives about 0.013, which is too small to be resolved here.", "Spins at the conduction edge: the band's two branches lie within 1 meV of each other. Near Γ they have no splitting that is linear in k, or one with a coefficient under 0.05 eV Å. The fit gives about 0.008, which is too small to be resolved here."]}, "run_times": {"this_property": ["r²SCAN single point (14 atoms, 3×3×3 k-mesh): 9 s on 4 vCPUs (Intel Xeon Platinum 8488C).", "r²SCAN single point (14 atoms, 96 k-points): 3 s on one H100 GPU.", "r²SCAN single point with band energies, 2 runs (14 atoms, 3×3×3 k-mesh): 13 s (bands at 3 k-points) and 44 s (bands at 34 k-points) on 4 vCPUs (Intel Xeon).", "r²SCAN+SOC single point with band energies (14 atoms, 3×3×3 k-mesh, with a search for the band edges over many further k-points): 36 s on 16 vCPUs (AMD EPYC).", "Together these used 14 vCPU-minutes and 3 s of an H100."]}}